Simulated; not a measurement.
{"formula": "Cs2Mn3Se4", "space_group": "Ibam", "property": "magnetic ordering temperature, exchange couplings and magnons", "method": {"name": "r²SCAN linear response, with a classical Monte Carlo", "program": "The DFT code and UppASD 6.0.2"}, "notes": ["These values belong to the calculated collinear order, which may well not be the real one, and another order would have others.", "The spins are turned slightly, with all the electrons free to relax, and the energy is mapped on E = −Σ J e·e over pairs of unit vectors, so a positive J favours parallel spins.", "The model leaves out anisotropy, which can hold a collinear order against a small gain.", "The Curie–Weiss temperature is much rougher than an ordering temperature, and can have the wrong sign where couplings compete.", "A coupling's neighbours are the number of such pairs that an atom of its first site has, on average.", "With the same couplings, quantum spins S would have mean-field and Curie–Weiss temperatures (S + 1)/S times as large as these classical ones.", "An element's sites are numbered as they come in the structure.", "The remaining notes are on the crystal's structure and ground state.", "Without a U, the gap in r²SCAN+rVV10 of a compound with moments on an open d shell can be several times too narrow.", "r²SCAN+rVV10 can choose the wrong magnetic order, or give one to a crystal that really has none."], "structure": {"cell": {"a": 6.028, "b": 11.869, "c": 14.532}, "sites": [["Cs", "8j", 0.2339, 0.3793, 0], ["Mn", "4a", 0, 0, 0.25], ["Mn", "8g", 0, 0.2599, 0.25], ["Se", "16k", 0.2301, 0.1312, 0.1508]], "relaxed_in": "r²SCAN+rVV10", "starting_structure": "a calculated one from the Materials Project"}, "values": {"neel_temperature_K": 187, "mean_field_temperature_K": 841, "curie_weiss_temperature_K": -1270, "model_keeps_the_order": false, "magnon_bandwidth_meV": null, "mean_spins_with_what_they_induce_μB": {"Mn1": 4.84, "Mn2": 4.75}, "chief_couplings": [{"pair": "Mn2–Mn2", "distance_Å": 3.02, "neighbours": 2, "spins": "opposed", "J_meV": -101.9}, {"pair": "Mn2–Mn2", "distance_Å": 7.27, "neighbours": 2, "spins": "opposed", "J_meV": -1.2}, {"pair": "Mn1–Mn2", "distance_Å": 3.09, "neighbours": 2, "spins": "opposed", "J_meV": -92.5}, {"pair": "Mn1–Mn2", "distance_Å": 4.15, "neighbours": 4, "spins": "parallel", "J_meV": -23.8}]}, "ground_state": {"method": "r²SCAN+rVV10", "program": "dft", "energy_above_hull_meV_per_atom": 0, "magnetic_order": "antiferromagnetic"}, "notes_on_the_results": {"notes": ["In this calculation it is an insulator.", "All of one atom's couplings add up to: Mn1 +90.4, Mn2 +244 meV. In such a sum each counts as positive where it favours this order. The model fades them out between 7 and 14 Å, and each sum is of the faded ones, though the chief couplings are given whole. In the model, parallel spins lie 261 meV per spin above this order, with the structure held.", "Cooling periodic samples in UppASD finds nothing that counts as another order, but minimising the model's energy in our own scripts finds a coplanar state, such as a spiral, 0.13 meV per spin below this order. That gain is 0.1% of that state's energy. In that state the Mn1–Mn2 pairs at 3.09 Å that are opposed in this order have a mean cosine of −0.95, and the Mn1–Mn2 pairs at 4.15 Å that are parallel in this order have a mean cosine of +0.84.", "In a classical Monte Carlo (UppASD) a sample that wasn't shaped for the lower state orders at 187 K, against 841 K in mean field. That state isn't the collinear order that was calculated, but is nearly level with it and has no net moment either, so those temperatures are taken for the crystal's. In one direction its order has next to no stiffness, since its layers or chains are hardly coupled or since couplings cancel, and a lone layer or chain of such spins never quite orders. So the Monte Carlo's figure is only an estimate: the temperature at which the order spreads across the finite sample that was simulated, or across one of its layers. Whether and where the real crystal orders would depend on its anisotropy and on quantum fluctuations, which are left out.", "The response is on a k-mesh of 45 points, with a smearing of 0.05 eV.", "For Cr, Mn, Fe and Ni, r²SCAN's couplings are usually too strong (judging by Alaei et al., arXiv:2504.15764). Classical spins order too low, which partly hides that in the temperature."]}, "run_times": {"this_property": ["r²SCAN single point (18 atoms, 45 k-points, spin-polarised, light settings): 51 s on 4 vCPUs (AMD EPYC).", "r²SCAN single point with exchange couplings (18 atoms, 45 k-points, spin-polarised): 2.6 min on 16 vCPUs (Intel Xeon).", "UppASD, classical Heisenberg Monte Carlo temperature scan with the model's ground state (6 spins and 368 couplings per cell, supercells of some thousands of spins): 2.0 min on 2 vCPUs (AMD EPYC).", "UppASD, classical Heisenberg Monte Carlo temperature scan with the model's ground state, repeated with runs 16 times as long (6 spins and 368 couplings per cell, supercells of some thousands of spins): 11 min on 4 vCPUs (AMD EPYC).", "Together these used 93 vCPU-minutes."]}}